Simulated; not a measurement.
{"formula": "NiPtZn2", "space_group": "Pmmn", "property": "Bader charges", "method": {"name": "r²SCAN, with Bader's analysis of the density", "program": "our DFT code", "known_error": "In our tests on over 100 crystals, our DFT code's and VASP's mean charges of an element differed by 0.01 e in the median, and by about 0.3 e at most, in perchlorates, where our DFT code's match a calculation with all the electrons."}, "notes": ["A Bader charge is not an oxidation state: in a salt it's usually smaller, and in an alloy it also counts how the atoms share the space.", "Our own script averages the atoms' charges, and gives any maximum of the density on a bond between two like atoms of a non-metal or metalloid to those atoms.", "Electrons between the atoms, as in an electride, count as an atom's unless the density has a maximum there.", "The values leave out spin–orbit coupling."], "caution": "The crystal's structure or ground state is in some doubt; see the notes after the results.", "values": {"mean_charges_e": {"Ni": 0.01, "Pt": -0.99, "Zn": 0.49}, "mean_basin_volumes_Å3": {"Ni": 11.8, "Pt": 19.0, "Zn": 10.6}}, "structure": {"origin_choice": 2, "cell": {"a": 4.293, "b": 5.58, "c": 4.341}, "sites": [["Ni", "2a", 0.25, 0.25, 0.2159], ["Pt", "2b", 0.25, 0.75, 0.2137], ["Zn", "4e", 0.25, -0.0001, 0.716]], "relaxed_in": "r²SCAN", "starting_structure": "a calculated one from the Alexandria database"}, "ground_state": {"method": "r²SCAN", "program": "our DFT code", "energy_above_hull_meV_per_atom": 27, "magnetic_order": "none"}, "notes_on_the_results": {"notes": ["The remaining notes are on the crystal's structure and ground state.", "The crystal lies 27 meV per atom above another structure of this formula, one from OQMD in space group I4/mmm."]}, "run_times": {"this_property": ["Our DFT code, r²SCAN single point with Bader charges (8 atoms, 864 k-points): 45 s on 4 vCPUs (Intel Xeon)."]}}